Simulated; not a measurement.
{"formula": "Ba(OH)2", "space_group": "P2_1/c", "property": "relaxed structure and formation energy", "method": {"name": "r²SCAN", "program": "dft", "known_error": "On oxides and halides in our tests, it missed measured formation enthalpies by 0.07 eV per atom and volumes by 1% on average. Its competing phases and elements may have used any of our builds. Put on one zero, their energies agreed within 0.13 meV per atom in nine of ten, but about one magnetic run in fifty ended in another state."}, "notes": ["A learned potential took the relaxation's first steps, and DFT finished it. No distortion of lower symmetry was looked for, except any that an order of spins or orbitals brings, so the crystal may be unstable against one.", "The hull is built from a list of measured and predicted phases of these elements, in the same method. Most of those were relaxed by a learned potential and then loosely by DFT, which in a few left the potential's cell as it was.", "The formation energy leaves out zero-point energy, which matters with so much hydrogen.", "A label such as Ba1 counts that element's sites, in the structure's order.", "The formation energy is relative to bcc Ba, O₂ molecules and H₂ molecules.", "The gap in r²SCAN is typically 20 to 30% too narrow, by our tests."], "structure": {"cell": {"a": 6.774, "b": 7.875, "c": 11.023, "beta": 122.29}, "sites": [["Ba", "4e", 0.0362, 0.0508, 0.3186], ["Ba", "4e", 0.3551, 0.643, 0.6041], ["O", "4e", 0.1131, 0.1567, 0.105], ["O", "4e", 0.2654, 0.1378, 0.9148], ["O", "4e", 0.2963, 0.5078, 0.1199], ["O", "4e", 0.3101, 0.7017, 0.8394], ["H", "4e", 0.1825, 0.231, 0.6213], ["H", "4e", 0.1979, 0.1485, 0.9741], ["H", "4e", 0.4275, 0.0364, 0.6169], ["H", "4e", 0.457, 0.7408, 0.403]], "relaxed_in": "r²SCAN", "before_relaxation": {"source": "a measured one, of the deuterated compound, from the Crystallography Open Database", "space_group": "P2_1/c", "cell": {"a": 6.768, "b": 7.896, "c": 11.015, "beta": 121.97}, "sites": [["Ba", "4e", 0.0347, 0.0483, 0.3187], ["Ba", "4e", 0.3515, 0.64, 0.6027], ["O", "4e", 0.1119, 0.1536, 0.1066], ["O", "4e", 0.2662, 0.1399, 0.9114], ["O", "4e", 0.2942, 0.513, 0.1176], ["O", "4e", 0.3002, 0.7038, 0.8346], ["H", "4e", 0.1823, 0.237, 0.6249], ["H", "4e", 0.1993, 0.1506, 0.9702], ["H", "4e", 0.4257, 0.0304, 0.6153], ["H", "4e", 0.4479, 0.7434, 0.3972]]}}, "values": {"formation_energy_eV_per_atom": -1.939, "energy_above_hull_meV_per_atom": 0, "cohesive_energy_eV_per_atom": 4.42, "band_gap_eV": 5.31, "gap_is_direct": true, "least_direct_gap_eV": 5.31, "density_g_per_cm3": 4.58, "volume_Å3_per_atom": 12.43, "magnetic_order": "none", "dimensions_of_bonding": 3, "is_polar": false, "nearest_neighbours_Å": {"O–H": 0.97, "Ba–O": 2.64}, "neighbours": {"Ba1": "7 O at 2.64 to 2.85 Å [1 more O at 3.50 Å]", "Ba2": "8 O at 2.69 to 3.03 Å [1 more O at 3.66 Å]", "O1": "1 H at 0.97 Å and 3 Ba (1 at 2.75, 1 at 2.80 and 1 at 2.88 Å)", "O2, O3 and O4": "1 H at 0.97 to 0.98 Å and 4 Ba at 2.64 to 3.03 Å", "H1, H3 and H4": "1 O at 0.97 Å, facing 1 O at 2.04 to 2.05 Å (O–H···O 157 to 171°)", "H2": "1 O at 0.98 Å, facing 1 O at 1.82 Å (O–H···O 172°)"}, "shortest_distances_of_other_pairs_Å": {"Ba–Ba": 4.0}, "lowest_mixture_of_other_formulas": [{"formula": "Ba(OH)2·H2O", "space_group": "Pmc2_1", "share_of_atoms": 0.533, "formation_energy_eV_per_atom": -1.62, "structure_is_from": "the Materials Project"}, {"formula": "Ba2O(OH)2", "space_group": "C2/m", "share_of_atoms": 0.467, "formation_energy_eV_per_atom": -2.154, "structure_is_from": "Alexandria"}], "energy_above_that_mixture_meV_per_atom": -70}, "measured": ["Measured at 250 K: a = 6.768 Å, b = 7.896 Å, c = 11.015 Å and β = 121.97° (Friedrich et al., Acta Crystallographica B, 2001; COD 2103771). That crystal had deuterium in place of hydrogen. The relaxed volume is 0.5% smaller. In the measured cell, the relaxed fractional coordinates put every atom within 0.07 Å of its measured place.", "The measured enthalpy of formation is −1.962 eV per atom, taken here to be of the form with space group P2_1/c (quoted on the web site chemlab.truman.edu).", "A measured enthalpy of formation is usually for about 298 K, and from the elements in their standard states. It includes zero-point motion and the heat that the compound and its elements take up from 0 K, which a calculated formation energy leaves out.", "Measured: density 4.495 g/cm³ (monoclinic).", "Measured: formation enthalpy -946.5 kJ/mol.", "Measured: volume 12.65 Å³/atom (10 K, diffraction).", "Measured: volume 12.35 Å³/atom (10 K, diffraction)."], "notes_on_the_results": {"notes": ["Through its 7 O, Ba1 shares a face with 1 Ba, edges with 7 Ba, and corners with 3 Ba. Through its 8 O, Ba2 shares a face with 1 Ba, edges with 6 Ba, and corners with 7 Ba.", "Another structure of this formula, in space group P2_1/c too but with its atoms arranged differently, lies 11 meV per atom above the crystal.", "The relaxed crystal is itself among the listed phases, one from the Materials Project, and the Materials Project or the COD lists a sample in its space group.", "No moments survive from a start with parallel spins.", "The band gap is direct, at Γ."]}, "run_times": {"relaxation_and_ground_state": ["The learned potential PET-MAD, first guess at the structure, which DFT may not use (40 atoms): 16 s on 4 vCPUs (AMD EPYC).", "r²SCAN single point, 2 runs (40 atoms): 14 s (24 k-points, spin-polarised) and 16 s (80 k-points) on 16 vCPUs (AMD EPYC).", "r²SCAN relaxation (40 atoms, 24 k-points, 5 steps): 15 s on 16 vCPUs (AMD EPYC).", "r²SCAN single point with band energies, 2 runs (40 atoms, 24 k-points): 15 s (bands at 5 k-points) and 25 s (bands at 69 k-points) on 16 vCPUs (AMD EPYC).", "Together these used 24 vCPU-minutes."]}}